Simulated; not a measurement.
{"formula": "Zr2CoZn3", "space_group": "R-3m", "property": "relaxed structure and formation energy", "method": {"name": "r²SCAN", "program": "dft", "known_error": "On magnetic metals in our tests, it missed measured formation enthalpies by 0.08 eV per atom and volumes by 2% on average. Its competing phases and elements may have used any of our builds. Put on one zero, their energies agreed within 0.13 meV per atom in nine of ten, but about one magnetic run in fifty ended in another state."}, "notes": ["A learned potential took the relaxation's first steps, and DFT finished it. No distortion of lower symmetry was looked for, except any that an order of spins or orbitals brings, so the crystal may be unstable against one.", "The hull is built from a list of measured and predicted phases of these elements, in the same method. Most of those were relaxed by a learned potential and then loosely by DFT, which in a few left the potential's cell as it was.", "In our tests the cohesive energies of 22 transition metals missed by 0.4 eV per atom on average, and a compound carries its elements' errors in proportion.", "The states at the Fermi level are averaged over about 0.1 eV.", "The formation energy is relative to ω-Zr (lower in r²SCAN than its usual form), ferromagnetic fcc Co (lower in r²SCAN than its usual form) and hcp Zn.", "Our list of phases has no other structure of this formula, so none was compared.", "r²SCAN puts the magnetic metals Cr, Fe and Co too low in energy beside many of their compounds, so one that has been made can seem unstable, most of all where that element is among its competing phases. In our tests, the formation energies of CoSb, Co₂P, Zr₂Co, HfCo₂, FeGe, FeSi and Cr₃Si lay about 0.1 to 0.2 eV per atom above measured ones, but those of Pt's alloys with Cr or Fe (CrPt₃, FePt, FePt₃ and Fe₃Pt) lay about as far below.", "r²SCAN can give a metal moments that are too large, or that the real one lacks, and can choose the wrong order."], "structure": {"cell": {"a": 5.111, "c": 12.718}, "sites": [["Zr", "6c", 0, 0, 0.3744], ["Co", "3a", 0, 0, 0], ["Zn", "9d", 0.5, 0, 0.5]], "relaxed_in": "r²SCAN", "before_relaxation": {"source": "a calculated one from the Alexandria database", "space_group": "R-3m", "cell": {"a": 5.146, "c": 12.635}, "sites": [["Zr", "6c", 0, 0, 0.3726], ["Co", "3a", 0, 0, 0], ["Zn", "9d", 0.5, 0, 0.5]]}}, "values": {"formation_energy_eV_per_atom": -0.295, "energy_above_hull_meV_per_atom": 48, "cohesive_energy_eV_per_atom": 3.72, "band_gap_eV": 0.0, "states_at_fermi_level_per_eV_per_atom": 0.44, "unenhanced_sommerfeld_coefficient_mJ_per_K2_per_mol_of_atoms": 1.04, "density_g_per_cm3": 7.58, "volume_Å3_per_atom": 15.98, "magnetic_order": "ferrimagnetic", "kind_of_order_is_decided_in_this_method": true, "net_moment_μB_per_formula_unit": 0.22, "dimensions_of_bonding": 3, "is_polar": false, "nearest_neighbours_Å": {"Zn–Zn": 2.56, "Co–Zn": 2.58, "Zr–Co": 3.0}, "neighbours": {"Zr": "3 Co at 3.00 Å, 9 Zn (6 at 3.01 and 3 at 3.03 Å) and 4 Zr (3 at 3.13 and 1 at 3.19 Å)", "Co": "6 Zn at 2.58 Å and 6 Zr at 3.00 Å [icosahedron]", "Zn": "4 Zn at 2.56 Å, 2 Co at 2.58 Å and 6 Zr (4 at 3.01 and 2 at 3.03 Å) [icosahedron]"}, "lowest_mixture_of_other_formulas": [{"formula": "ZrZn2", "space_group": "Fd-3m", "share_of_atoms": 0.75, "formation_energy_eV_per_atom": -0.374, "structure_is_from": "the Materials Project"}, {"formula": "Zr6Co23", "space_group": "Fm-3m", "share_of_atoms": 0.142, "formation_energy_eV_per_atom": -0.195, "structure_is_from": "the Materials Project"}, {"formula": "ZrCo", "space_group": "Pm-3m", "share_of_atoms": 0.108, "formation_energy_eV_per_atom": -0.318, "structure_is_from": "the Materials Project"}], "energy_above_that_mixture_meV_per_atom": 48}, "run_times": {"relaxation_and_ground_state": ["The learned potential PET-OMat, first guess at the structure, which DFT may not use (6 atoms): 7 s on 4 vCPUs (Intel Xeon).", "r²SCAN single point, 7 runs: from 8 s (6 atoms, 98 k-points, spin-polarised) to 40 s (6 atoms, 1,024 k-points, spin-polarised) on 4 vCPUs (Intel Xeon), summing to 2.5 min.", "r²SCAN single point, 4 runs (spin-polarised): from 6 s (12 atoms, 256 k-points, light settings) to 41 s (24 atoms, 128 k-points, light settings) on 16 vCPUs, summing to 72 s.", "r²SCAN relaxation, 4 runs (spin-polarised): from 11 s (6 atoms, 432 k-points, 5 steps) to 29 s (12 atoms, 242 k-points, 4 steps) on 16 vCPUs, summing to 82 s.", "r²SCAN single point with band energies (6 atoms, 1,024 k-points, bands at 247 k-points, spin-polarised): 9 s on 16 vCPUs (AMD EPYC).", "Together these used 54 vCPU-minutes."]}}